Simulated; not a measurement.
{"formula": "Fe2CoPt3", "space_group": "Cmmm", "property": "Bader charges", "method": {"name": "r²SCAN, with Bader's analysis of the density", "program": "our DFT code", "known_error": "In our tests on over 100 crystals, our DFT code's and VASP's mean charges of an element differed by 0.01 e in the median, and by about 0.3 e at most, in perchlorates, where our DFT code's match a calculation with all the electrons."}, "notes": ["Sites are numbered by element in the order of the structure's list, and are given only where an element's atoms differ by 0.05 e or more.", "A Bader charge is not an oxidation state: in a salt it's usually smaller, and in an alloy it also counts how the atoms share the space.", "Our own script averages the atoms' charges, and gives any maximum of the density on a bond between two like atoms of a non-metal or metalloid to those atoms.", "Electrons between the atoms, as in an electride, count as an atom's unless the density has a maximum there.", "The values leave out spin–orbit coupling.", "The remaining notes are on the crystal's structure and ground state.", "r²SCAN puts the magnetic metals Cr, Fe and Co too low in energy beside many of their compounds, so one that has been made can seem unstable, most of all where that element is among its competing phases.", "r²SCAN can give a metal moments that are too large, or that the real one lacks, and can choose the wrong order."], "structure": {"cell": {"a": 3.827, "b": 11.554, "c": 7.458}, "sites": [["Fe", "2a", 0, 0, 0], ["Fe", "2d", 0, 0, 0.5], ["Fe", "4i", 0, 0.3337, 0], ["Co", "4j", 0, 0.331, 0.5], ["Pt", "4l", 0, 0.5, 0.2517], ["Pt", "8n", 0, 0.1668, 0.252]], "relaxed_in": "r²SCAN", "starting_structure": "a calculated one from the Alexandria database"}, "values": {"mean_charges_e": {"Fe": 0.79, "Co": 0.54, "Pt": -0.71}, "charges_of_unlike_sites_e": {"Fe1": 0.77, "Fe2": 0.87, "Fe3": 0.77}, "mean_basin_volumes_Å3": {"Fe": 10.0, "Co": 10.2, "Pt": 17.4}}, "ground_state": {"method": "r²SCAN", "program": "our DFT code", "energy_above_hull_meV_per_atom": 24, "magnetic_order": "ferromagnetic"}, "run_times": {"this_property": ["Our DFT code, r²SCAN single point with Bader charges (12 atoms, 600 k-points, spin-polarised): 76 s on 16 vCPUs (AMD EPYC)."]}}